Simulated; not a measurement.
{"formula": "GaAl7N8", "space_group": "Cm", "property": "point defect", "of": {"defect": "Fe on Ga's site"}, "method": {"name": "r²SCAN supercell at one k-point, searched from several starting structures in PBEsol, corrected for its size, and set against HSE06's band edges", "program": "VASP 6.6.1, with our DFT code for the band edges and the permittivity, and pydefect 0.10.1 for the correction", "known_error": "Twenty-nine levels of Ti to Cu, nearly all in tetrahedral semiconductors, were 0.2 eV from measured ones on average, but both in gaps of over 3.5 eV were 0.8 too high; formation energies were 0.5 eV off for Schottky and Frenkel pairs, nearly all in halides, and a like calculation of neutral oxygen vacancies was 0.8 eV off."}, "notes": ["Charges from +3 to −3 were calculated, in a supercell of 64 atoms whose images lie 9.6 Å apart. There, at one mean-value k-point, away from Γ, VASP relaxed 46 defect structures with PBEsol, and then, with r²SCAN, the best at each charge that the defect held. A relaxation stops, often at its first step in the second functional, once it is predicted to gain under 4 meV more in the first or 8 meV in the second, and that gain is counted. One that runs out of steps may have up to 50 meV left. The size correction (after Kumagai and Oba) uses a static permittivity of 7.9 to 9.2 by axis.", "Only the nearest neighbours are listed, so longer bonds may be left out.", "The remaining notes are on the crystal's structure and ground state.", "The gap in r²SCAN is typically 20 to 30% too narrow, by our tests."], "caution": "Some of these results are doubtful; see the notes after them.", "structure": {"cell": {"a": 10.018, "b": 6.231, "c": 7.364, "beta": 132.88}, "sites": [["Ga", "2a", 0, 0, 0], ["Al", "2a", 0.0854, 0, 0.6667], ["Al", "2a", 0.5012, 0, 0.0005], ["Al", "2a", 0.5827, 0, 0.666], ["Al", "4b", 0.2511, 0.2502, 0.5007], ["Al", "4b", 0.3348, 0.2494, 0.1681], ["N", "2a", 0.3109, 0, 0.0007], ["N", "2a", 0.3929, 0, 0.6667], ["N", "2a", 0.8053, 0, 1], ["N", "2a", 0.8928, 0, 0.6602], ["N", "4b", 0.0613, 0.2506, 0.5007], ["N", "4b", 0.1471, 0.2547, 0.1709]], "relaxed_in": "r²SCAN", "starting_structure": "an ordered model of a disordered alloy, made by putting other elements into a structure from the Materials Project or the Crystallography Open Database and relaxing it with the learned potential PET-OMat"}, "values": {"stable_charges": null, "transition_levels": null, "formation_energy_with_fermi_level_at_valence_band_top_eV": null, "formation_energy_with_fermi_level_in_mid_gap_eV": null}, "ground_state": {"method": "r²SCAN", "program": "our DFT code", "energy_above_hull_meV_per_atom": 3, "magnetic_order": "none"}, "notes_on_the_results": {"notes": ["The band edges are HSE06's, by our DFT code, 5.2 eV apart. Aligned by the mean electrostatic potential, HSE06's valence-band top lies 0.65 eV below r²SCAN's, and its conduction-band bottom 0.09 eV above r²SCAN's, whose gap is 4.49 eV with the supercell's settings. Unless it is said below, a deep level stays put while those edges move, so its depth changes by that edge's shift.", "The defect's levels aren't settled, since at a charge of −1 a run didn't finish or didn't settle.", "The study goes on without counting those runs of the defect, so none of the numbers below is settled. As the Fermi level rises through the gap, the defect's charge goes from +2 to +1, then 0, then −2. (+2/+1) lies 0.37 eV above the valence-band top and 4.86 eV below the conduction-band bottom. (+1/0) lies 0.93 eV above the valence-band top and 4.30 eV below the conduction-band bottom. (0/−2) lies 4.65 eV above the valence-band top and 0.58 eV below the conduction-band bottom. It takes more than one electron at once (negative U), and there the charge −1 lies 0.10 eV higher.", "At a charge of −2, with three unpaired electrons and 97% of the atoms' spin on one Fe, it has 4 N at 2.05 to 2.12 Å, where Ga had 4 N at 1.94 Å. At a charge of 0, with five unpaired electrons and 85% of the atoms' spin on one Fe, it has 4 N at 1.96 Å, where Ga had 4 N at 1.94 Å. At a charge of +1, with four unpaired electrons and 86% of the atoms' spin on one Fe, it has 4 N at 1.87 to 1.92 Å, where Ga had 4 N at 1.94 Å. At a charge of +2, with three unpaired electrons and 90% of the atoms' spin on one Fe, it has 4 N at 1.85 Å, where Ga had 4 N at 1.94 Å.", "Formation energy, not settled: 1.41 eV with the Fermi level in mid-gap (0.11 eV at the valence-band top and 0.25 eV at the conduction-band bottom), under the conditions of growth that favour the defect most, with chemical potentials, counted from the elements at 0 K, of −0.08 eV for Fe and −0.28 eV for Ga, in equilibrium with N₂ gas at 1000 K and 1 bar, solid AlN from the Materials Project and solid Fe₃Ga from the Materials Project. These energies put the crystal 3 meV per atom above its competing phases of other formulas, which is within the functional's error, so it is taken as level with them, which narrows the chemical potentials' range or fixes them.", "At a charge of +1 the defect can capture an electron from the conduction-band bottom, which frees 4.30 eV. Its luminescence isn't settled, since its levels aren't, so these numbers are only for information. The atoms then move, by 0.8 amu^½ Å in mass-weighted distance, and give 0.59 eV to phonons, so the emission peaks at 3.71 eV. Of that relaxation, 0.23 eV is the correction for the cell's size, mostly for the ions' polarisation beyond it. The motion and its forces are only those within the cell. By the forces that set off that motion, the phonons' mean energy is 87 meV, and so the Huang–Rhys factor is 6.8. That makes the band 0.53 eV wide at half its height in the cold, and 0.55 eV at 300 K. The two states' parabolas cross 5.8 eV up, which is the classical barrier to capture without light. Any error in HSE06's gap passes into these energies.", "At a charge of −1 at least one starting structure didn't settle, or rearranged the whole cell, and is left out. Where Fe has a partly filled d or f shell, its levels are less sure, since r²SCAN misplaces such a shell."]}, "run_times": {"this_property": ["Our DFT code, r²SCAN single point (16 atoms, 63 k-points): 11 s on 4 vCPUs (Intel Xeon Platinum 8259CL).", "Our DFT code, HSE06 single point (16 atoms, 32 k-points): 27 s on 16 vCPUs (Intel Xeon).", "Our DFT code, r²SCAN single point with band energies (16 atoms, 108 k-points, bands at 4 k-points): 22 s on 4 vCPUs (Intel Xeon Platinum 8259CL).", "Our DFT code, r²SCAN DFPT Γ-point phonons, permittivity and Born charges with their ground state (16 atoms, 63 k-points, 63-point k-mesh for the density and further k-points of its own for the field's response): 81 s on 4 vCPUs (Intel Xeon 6975P-C).", "pydefect, finite-size charge corrections, 49 runs: 2 to 4 s each on 4 vCPUs, summing to 1.9 min.", "Its runs, timed or not, include those on the perfect crystal, and any on an element, but not those behind its hull of competing phases."]}}